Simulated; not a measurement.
{"formula": "NbRuAs", "space_group": "Pnma", "property": "relaxed structure and formation energy", "method": {"name": "r²SCAN", "program": "dft", "known_error": "On compounds other than oxides and halides in our tests, it missed measured formation enthalpies by 0.06 eV per atom and volumes by 1.6% on average. Its competing phases and elements may have used any of our builds. Put on one zero, their energies agreed within 0.13 meV per atom in nine of ten, but about one magnetic run in fifty ended in another state."}, "notes": ["A learned potential took the relaxation's first steps, and DFT finished it. No distortion of lower symmetry was looked for, except any that an order of spins or orbitals brings, so the crystal may be unstable against one.", "The hull is built from a list of measured and predicted phases of these elements, in the same method. Most of those were relaxed by a learned potential and then loosely by DFT, which in a few left the potential's cell as it was.", "In our tests the cohesive energies of 22 transition metals missed by 0.4 eV per atom on average, and a compound carries its elements' errors in proportion.", "The states at the Fermi level are averaged over about 0.1 eV.", "The formation energy is relative to bcc Nb, hcp Ru and black As (not its usual form)."], "structure": {"cell": {"a": 6.468, "b": 3.867, "c": 7.345}, "sites": [["Nb", "4c", 0.0245, 0.25, 0.1763], ["Ru", "4c", 0.1434, 0.25, 0.5616], ["As", "4c", 0.2647, 0.25, 0.8765]], "relaxed_in": "r²SCAN", "before_relaxation": {"source": "a calculated one from the Open Quantum Materials Database", "space_group": "Pnma", "cell": {"a": 6.485, "b": 3.891, "c": 7.415}, "sites": [["Nb", "4c", 0.0257, 0.25, 0.1766], ["Ru", "4c", 0.144, 0.25, 0.5614], ["As", "4c", 0.2636, 0.25, 0.8764]]}}, "values": {"formation_energy_eV_per_atom": -0.558, "energy_above_hull_meV_per_atom": 45, "cohesive_energy_eV_per_atom": 5.76, "band_gap_eV": 0.0, "states_at_fermi_level_per_eV_per_atom": 0.24, "unenhanced_sommerfeld_coefficient_mJ_per_K2_per_mol_of_atoms": 0.57, "density_g_per_cm3": 9.72, "volume_Å3_per_atom": 15.31, "magnetic_order": "none", "dimensions_of_bonding": 3, "is_polar": false, "nearest_neighbours_Å": {"Ru–As": 2.44, "Nb–As": 2.69}, "neighbours": {"Nb": "5 As (1 at 2.69, 2 at 2.72 and 2 at 2.79 Å), 6 Ru at 2.93 to 3.02 Å and 4 Nb (2 at 3.25 and 2 at 3.41 Å) [1 more As at 3.69 Å]", "Ru": "4 As (3 at 2.44 and 1 at 2.49 Å), 2 Ru at 2.83 Å and 6 Nb at 2.93 to 3.02 Å [RuAs₄ tetrahedron, angles 98 to 117°]", "As": "4 Ru (3 at 2.44 and 1 at 2.49 Å) and 5 Nb (1 at 2.69, 2 at 2.72 and 2 at 2.79 Å)"}, "lowest_mixture_of_other_formulas": [{"formula": "NbAs", "space_group": "I4_1md", "share_of_atoms": 0.667, "formation_energy_eV_per_atom": -0.792, "structure_is_from": "the Materials Project"}, {"formula": "Ru", "share_of_atoms": 0.333}], "energy_above_that_mixture_meV_per_atom": -29}, "notes_on_the_results": {"notes": ["Through its 5 As, Nb shares edges with 6 Nb and 6 Ru, and corners with 8 Nb (Nb–As–Nb 136 to 139°) and 8 Ru. Through its 4 As, Ru shares edges with 6 Nb and 2 Ru, and corners with 8 Nb and 8 Ru (Ru–As–Ru 105 to 127°).", "The crystal lies 45 meV per atom above another structure of this formula, one built by analogy with a form of NbRuSb, in space group F-43m. That structure has a formation energy of −0.602 eV per atom and 17.4 Å³ per atom, and is listed with 3 atoms in its primitive cell. On its own mesh of k-points, that structure's gap is 0.8 eV in r²SCAN (a full calculation, which looks between those k-points, may find it up to 1 eV narrower, or closed).", "The relaxed crystal is itself among the listed phases, one built by analogy with a form of NbRuP.", "No lower state came from starting with parallel spins.", "It has no gap, as the valence and conduction bands overlap, by at least 0.39 eV."]}, "run_times": {"relaxation_and_ground_state": ["The learned potential PET-MAD, first guess at the structure, which DFT may not use (12 atoms): 12 s on 4 vCPUs (AMD EPYC).", "r²SCAN single point, 5 runs (12 atoms): from 14 s (200 k-points, light settings) to 32 s (480 k-points) on 4 vCPUs (AMD EPYC), summing to 1.8 min.", "r²SCAN relaxation (12 atoms, 224 k-points, 7 steps): 15 s on 16 vCPUs (AMD EPYC).", "r²SCAN single point with band energies, 2 runs (12 atoms, 240 k-points): 14 s (bands at 220 k-points) and 26 s (bands at 693 k-points) on 16 vCPUs (AMD EPYC).", "r²SCAN single point with band energies, 2 runs (12 atoms, 240 k-points): 25 s (bands at 45 k-points) and 28 s (bands at 30 k-points) on 4 vCPUs (AMD EPYC).", "Together these used 26 vCPU-minutes."]}}